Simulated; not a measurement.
{"formula": "CuP4N7", "space_group": "Pmn2_1", "property": "effective masses", "method": {"name": "r²SCAN without spin–orbit coupling or phonons, as the bare bands' conductivity masses, averaged over each edge's carriers at 300 K", "program": "The DFT code and BoltzTraP2 26.3.1", "known_error": "In our tests against HSE06 with spin–orbit coupling, r²SCAN's mean masses were 8% off for the electrons of 12 semiconductors and 13% off for the holes of nine, which were mostly too light."}, "notes": ["A carrier's mass is the harmonic mean over directions.", "The distance to the next band is the least at one k-point, among the states within 0.1 eV of the edge.", "Values are capped at 50 mₑ. A heavier mass is only rough, and the interpolation's noise can make it far too light.", "Coordinates of k are in the reciprocal axes of the conventional cell.", "The remaining notes are on the crystal's structure and ground state.", "The gap in r²SCAN is typically 20 to 30% too narrow, by our tests."], "values": {"electron_mass_mₑ": 1.4, "electron_masses_by_direction_mₑ": {"along c": 1.0, "along a": 1.1, "along b": 5.8}, "electron_density_of_states_mass_mₑ": 4.2, "effective_density_of_conduction_states_at_300_K_per_cm3": 2.1e+20, "conduction_bottom_at": "near k = (0, 0.5, 0.3)", "distance_to_the_next_conduction_band_eV": 0.0, "hole_mass_mₑ": 2.9, "hole_masses_by_direction_mₑ": {"along b": 1.0, "along a": 22, "along c": "over 50"}, "hole_density_of_states_mass_mₑ": 8.2, "effective_density_of_valence_states_at_300_K_per_cm3": 5.9e+20, "valence_top_at": "zone-boundary point k = (0, 0.5, 0)", "distance_to_the_next_valence_band_eV": 0.0}, "structure": {"cell": {"a": 12.076, "b": 4.962, "c": 4.647}, "sites": [["Cu", "2a", 0, 0.1624, 0], ["P", "4b", 0.1197, 0.6686, 0.0815], ["P", "4b", 0.2491, 0.8242, 0.553], ["N", "2a", 0, 0.7665, 0.9732], ["N", "4b", 0.1384, 0.7311, 0.4125], ["N", "4b", 0.1413, 0.3553, 1.0002], ["N", "4b", 0.2179, 0.8693, 0.9096]], "relaxed_in": "r²SCAN", "starting_structure": "a calculated one from the Alexandria database"}, "ground_state": {"method": "r²SCAN", "program": "dft", "energy_above_hull_meV_per_atom": 22, "magnetic_order": "none"}, "notes_on_the_results": {"notes": ["Holes, whose edge lies at the zone-boundary point k = (0, 0.5, 0): 1.01 mₑ along b, 22.5 along a and 120 along c, with a harmonic mean of 2.87. Their density-of-states mass, with all bands and valleys, is 8.19 mₑ. At the edge's own wavevector, the next band lies 0.06 eV lower. Among the states within 0.1 eV of the edge, that vertical distance falls to zero."]}, "run_times": {"this_property": ["r²SCAN single point with band energies, 6 runs (24 atoms, 32 k-points): from 17 s (bands at 48 k-points) to 50 s (bands at 320 k-points) on 16 vCPUs (AMD EPYC), summing to 3.1 min.", "r²SCAN single point with band energies (24 atoms, 32 k-points, bands at 2 k-points): 19 s on 4 vCPUs (AMD EPYC).", "BoltzTraP2, band interpolation and Boltzmann transport (24 atoms, 8 bands, 650 irreducible k-points): 18 s on 4 vCPUs (AMD EPYC).", "Together these used 52 vCPU-minutes."]}}